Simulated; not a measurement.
{"formula": "Tl2CdBr4", "space_group": "Pbam", "property": "Bader charges", "method": {"name": "r²SCAN+rVV10, with Bader's analysis of the density", "program": "our DFT code", "known_error": "In our tests on over 100 crystals, our DFT code's and VASP's mean charges of an element differed by 0.01 e in the median, and by about 0.3 e at most, in perchlorates, where our DFT code's match a calculation with all the electrons."}, "notes": ["A Bader charge is not an oxidation state: in a salt it's usually smaller, and in an alloy it also counts how the atoms share the space.", "Our own script averages the atoms' charges, and gives any maximum of the density on a bond between two like atoms of a non-metal or metalloid to those atoms.", "The values leave out spin–orbit coupling.", "The remaining notes are on the crystal's structure and ground state.", "Without spin–orbit coupling, the gap in r²SCAN+rVV10 of a halide of Tl or Pb is typically about 10% too narrow.", "With spin–orbit coupling a gap in r²SCAN+rVV10 is usually too narrow, so it needn't be nearer the real one than the gap without."], "structure": {"cell": {"a": 8.584, "b": 12.452, "c": 4.214}, "sites": [["Tl", "4g", 0.0811, 0.3291, 0], ["Cd", "2b", 0, 0, 0.5], ["Br", "4g", 0.199, 0.0672, 0], ["Br", "4h", 0.135, 0.8031, 0.5]], "relaxed_in": "r²SCAN+rVV10", "starting_structure": "a calculated one, made by putting other elements into a structure from the Materials Project or the Crystallography Open Database and relaxing it with the learned potential PET-OMat"}, "values": {"mean_charges_e": {"Tl": 0.68, "Cd": 1.09, "Br": -0.61}, "mean_basin_volumes_Å3": {"Tl": 32.2, "Cd": 17.3, "Br": 34.7}}, "ground_state": {"method": "r²SCAN+rVV10", "program": "our DFT code", "energy_above_hull_meV_per_atom": 25, "magnetic_order": "none"}, "notes_on_the_results": {"notes": ["The basins leave out 2% of the cell, where the density is under 0.001 electrons per bohr³."]}, "run_times": {"this_property": ["Our DFT code, r²SCAN+rVV10 single point with Bader charges (14 atoms, 108 k-points): 7 s on 16 vCPUs (AMD EPYC)."]}}